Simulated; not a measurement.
{"material": "amorphous Zn₅₁Ga₂₅Al₁₂In₁₂ oxide", "family": "amorphous oxide semiconductors", "design": {"base": "Zn", "second": "Ga", "second_percent": 25, "third": "Al", "third_percent": 12, "fourth": "In", "fourth_percent": 12}, "nominal_atomic_percent": {"Al": 5.35, "Ga": 11.14, "In": 5.35, "O": 55.46, "Zn": 22.72}, "method": "One cell of this glass, which learned potentials quenched from the melt and DFT then relaxed. One cell's values scatter about the glass's. Springs kept the hot anions from pairing. So fast a quench leaves more disorder than a real glass has, and the composition may really crystallise or unmix. VASP then calculated the cells in r²SCAN+rVV10 at one k-point, without spin. A cell counts as relaxed if no force is over 0.15 eV/Å. A learned potential proposes how the ions follow a strain or a field, and directions in which it slides are pinned. That can leave one cell's modulus a fifth too high. The moduli are Voigt's averages, an upper bound. Neighbours are counted within 1.32 times the cation's usual distance to its three nearest anions, and their means are over the cations. The mean bond length averages each kind of bond's median. The formation energy is from the elements' crystals and molecules, whose runs had their own cutoff and k-meshes, with no correction. The electrons' responses are plain r²SCAN's. ε∞ is from our DFT code, by perturbation theory on a 3×3×3 mesh, with the cells as VASP had relaxed them. The ions' part of κ is VASP's, with Born charges from a finite field at one k-point. The spectrum is VASP's, of independent electrons on a 3×3×3 mesh, with the empty bands raised by HSE06's shift. Tauc's line is fitted where α is 30,000 to 200,000 per cm, and no gap is given where it ends well below the cells' lowest transitions. The index is at 633 nm, from our DFT code's ε∞, with that spectrum's dispersion.", "check_against_measurements": {"summary": "Against measurements on dense films and bulk glasses of oxides and oxynitrides, this method's mean error, and its root-mean-square error in a change, were: density 1% low and 5% (45 cases); Young's modulus 18% low and 21% (29 cases); index 1% high and 3% (34 cases); dielectric constant κ 3% low and 37% (76 cases); Tauc gap 13% low and 23% (31 cases, and 1 with no value). Over amorphous materials of all sorts, they were 1% high and 2% for 50 bond lengths, and 1% high and 13% for 53 coordination numbers. No formation energy or thermal conductivity was compared. Those cases had ε∞ from VASP's finite field at one k-point, so the index and κ with our DFT code's ε∞ haven't been compared with measurements.", "properties": {"density": {"bar": "met", "least_change_taken_as_resolved": "12%"}, "Young's modulus": {"bar": "missed, with an error in a change of 21% (23% among films), against a bar of 11% and 64% for predicting no change", "least_change_taken_as_resolved": "26%"}, "refractive index": {"bar": "missed, with an error in a change of 4.1% among films, against a bar of 3.5% and 19% for predicting no change", "least_change_taken_as_resolved": "7%"}, "dielectric constant κ": {"bar": "missed, with an error in a change of 37% (45% among films), against a bar of 15% and 90% for predicting no change", "least_change_taken_as_resolved": "57%"}, "mean bond length": {"bar": "missed, with an error in a change of 2.7% among films, against a bar of 2% and 22% for predicting no change", "least_change_taken_as_resolved": "4%"}, "mean coordination number": {"bar": "missed, with an error in a change of 13% (15% among films), against a bar of 10% and 69% for predicting no change", "least_change_taken_as_resolved": "17%"}}}, "atoms_in_the_cell": {"Al": 5, "Ga": 11, "In": 6, "O": 56, "Zn": 23}, "density_g_per_cm3": 5.305, "youngs_modulus_gpa": 98.65, "mean_coordination": 4.444, "mean_bond_length_angstrom": 1.963, "formation_energy_ev_per_atom": -1.919, "static_dielectric_constant": 12.539, "refractive_index": 1.985, "bulk_modulus_gpa": 96.127, "shear_modulus_gpa": 37.116, "electronic_dielectric_constant": 3.78, "hse06_gap_between_levels_at_gamma_ev": 2.881, "failures": [], "structure_from_the_learned_potential": {"cubic_cell_side_angstrom": 10.814, "positions_angstrom": {"Al": [[9.577, 1.642, 9.336], [8.419, 3.944, 0.263], [5.062, 0.174, 5.592], [10.523, 5.383, 2.254], [9.135, 6.823, 4.584]], "Ga": [[5.625, 4.415, 1.266], [6.588, 5.797, 6.289], [4.289, 7.43, 1.479], [4.92, 1.46, 10.8], [3.148, 4.68, 10.403], [9.998, 0.624, 3.981], [6.594, 1.027, 8.184], [1.423, 7.541, 0.425], [2.219, 0.555, 4.652], [1.362, 3.6, 4.138], [2.71, 9.103, 6.732]], "In": [[1.313, 8.581, 3.28], [7.341, 9.679, 10.743], [0.34, 5.017, 8.954], [10.493, 9.678, 8.731], [2.087, 1.731, 9.259], [7.354, 9.155, 5.691]], "O": [[10.536, 10.084, 2.676], [8.361, 6.593, 6.145], [7.595, 4.035, 5.983], [4.847, 3.976, 2.835], [0.779, 4.004, 2.42], [8.454, 8.27, 1.095], [9.016, 9.197, 7.244], [2.643, 8.056, 5.125], [5.91, 7.649, 6.079], [9.526, 2.534, 0.085], [7.616, 4.248, 9.529], [4.962, 4.885, 5.809], [9.222, 10.734, 10.129], [0.49, 0.382, 5.278], [9.686, 6.502, 9.13], [0.258, 0.915, 8.542], [4.609, 0.896, 1.759], [3.77, 4.915, 8.667], [2.355, 5.009, 4.805], [2.276, 2.592, 7.36], [9.635, 5.184, 0.756], [1.637, 3.592, 10.271], [1.819, 6.228, 10.068], [9.16, 2.103, 3.398], [7.122, 8.17, 9.227], [10.809, 3.262, 5.298], [6.226, 5.938, 8.108], [0.988, 9.02, 7.262], [7.474, 10.693, 1.9], [9.487, 5.379, 3.676], [5.33, 1.665, 4.786], [6.311, 0.572, 9.969], [10.161, 3.332, 8.325], [8.84, 10.184, 4.7], [6.15, 10.548, 6.916], [6.824, 5.812, 0.881], [1.509, 5.725, 7.329], [3.713, 8.307, 8.037], [3.468, 0.561, 10.144], [5.553, 9.769, 4.388], [3.349, 10.712, 6.019], [4.129, 5.753, 0.717], [7.898, 7.801, 3.785], [8.309, 1.606, 8.104], [2.526, 2.191, 3.946], [4.742, 3.336, 10.698], [1.152, 0.972, 0.64], [0.224, 8.739, 10.558], [0.556, 6.951, 2.017], [5.603, 2.506, 7.752], [10.724, 7.669, 4.777], [7.185, 3.272, 1.337], [4.792, 6.904, 3.184], [5.662, 8.653, 1.235], [2.533, 10.268, 3.214], [2.723, 8.436, 1.348]], "Zn": [[5.645, 10.205, 2.498], [9.494, 7.118, 0.093], [4.363, 2.21, 3.197], [8.668, 9.344, 2.778], [5.59, 4.107, 8.823], [9.028, 3.662, 4.647], [2.88, 6.661, 8.381], [7.849, 1.703, 2.055], [6.98, 7.258, 2.132], [4.58, 8.062, 4.677], [1.369, 6.532, 5.607], [4.152, 5.255, 4.037], [0.415, 2.323, 6.895], [10.431, 9.386, 5.855], [2.755, 0.066, 1.299], [5.58, 7.92, 8.057], [0.504, 2.749, 0.977], [3.044, 4.29, 6.848], [7.093, 6.229, 9.836], [10.572, 10.462, 0.76], [8.62, 7.421, 7.891], [8.279, 3.594, 7.768], [5.812, 3.104, 5.887]]}}, "structure_relaxed_by_dft": {"cubic_cell_side_angstrom": 10.769, "positions_angstrom": {"Al": [[9.539, 1.616, 9.271], [8.415, 3.919, 0.232], [5.027, 0.167, 5.599], [10.493, 5.368, 2.21], [9.099, 6.784, 4.566]], "Ga": [[5.614, 4.408, 1.287], [6.541, 5.762, 6.256], [4.29, 7.419, 1.465], [4.894, 1.446, 10.755], [3.129, 4.639, 10.373], [9.974, 0.667, 3.961], [6.565, 1.01, 8.162], [1.438, 7.519, 0.421], [2.221, 0.572, 4.658], [1.32, 3.607, 4.125], [2.68, 9.064, 6.723]], "In": [[1.317, 8.552, 3.28], [7.306, 9.63, 10.722], [0.332, 4.98, 8.933], [10.419, 9.595, 8.689], [2.09, 1.685, 9.199], [7.322, 9.142, 5.657]], "O": [[10.523, 10.056, 2.678], [8.357, 6.474, 6.117], [7.515, 3.985, 5.922], [4.901, 3.972, 2.892], [0.79, 3.992, 2.382], [8.437, 8.226, 1.125], [8.944, 9.138, 7.191], [2.621, 8.021, 5.11], [5.904, 7.613, 6.055], [9.468, 2.468, 0.094], [7.595, 4.222, 9.47], [4.879, 4.872, 5.815], [9.17, 10.666, 10.074], [0.487, 0.415, 5.298], [9.691, 6.516, 9.064], [0.259, 0.875, 8.496], [4.574, 0.893, 1.756], [3.767, 4.882, 8.642], [2.301, 5.039, 4.747], [2.269, 2.554, 7.301], [9.635, 5.155, 0.693], [1.62, 3.541, 10.213], [1.815, 6.187, 10.034], [9.195, 2.14, 3.284], [7.1, 8.151, 9.204], [10.712, 3.273, 5.287], [6.212, 5.927, 8.082], [0.952, 8.937, 7.231], [7.462, 10.653, 1.895], [9.42, 5.371, 3.605], [5.282, 1.641, 4.773], [6.328, 0.594, 9.963], [10.114, 3.292, 8.308], [8.78, 10.225, 4.687], [6.101, 10.467, 6.919], [6.767, 5.839, 0.89], [1.503, 5.672, 7.308], [3.696, 8.275, 8.026], [3.482, 0.502, 10.059], [5.527, 9.731, 4.39], [3.327, 10.676, 6.04], [4.075, 5.717, 0.77], [7.865, 7.806, 3.824], [8.284, 1.574, 8.022], [2.506, 2.213, 3.945], [4.709, 3.323, 10.68], [1.181, 0.941, 0.619], [0.23, 8.708, 10.518], [0.59, 6.927, 2.021], [5.544, 2.479, 7.746], [10.664, 7.657, 4.75], [7.186, 3.301, 1.329], [4.822, 6.896, 3.172], [5.652, 8.66, 1.226], [2.543, 10.222, 3.234], [2.737, 8.459, 1.315]], "Zn": [[5.633, 10.198, 2.519], [9.467, 7.116, 0.073], [4.333, 2.215, 3.176], [8.663, 9.317, 2.783], [5.585, 4.091, 8.806], [8.936, 3.648, 4.568], [2.879, 6.617, 8.348], [7.901, 1.695, 1.924], [6.941, 7.249, 2.178], [4.55, 8.029, 4.678], [1.316, 6.517, 5.615], [4.099, 5.263, 4.016], [0.401, 2.266, 6.844], [10.365, 9.376, 5.824], [2.76, 10.756, 1.279], [5.564, 7.921, 8.026], [0.517, 2.703, 0.981], [3.04, 4.263, 6.815], [7.048, 6.218, 9.812], [10.522, 10.426, 0.752], [8.544, 7.35, 7.836], [8.256, 3.569, 7.688], [5.721, 3.086, 5.871]]}}, "run_times": ["r²SCAN response to a field in our DFT code, 4 runs (101 atoms): 26 to 28 s each on one H100."]}